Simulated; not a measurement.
{"formula": "CsHgZnCl5", "space_group": "C2/c", "property": "Bader charges", "method": {"name": "r²SCAN+rVV10, with Bader's analysis of the density", "program": "our DFT code", "known_error": "In our tests on over 100 crystals, our DFT code's and VASP's mean charges of an element differed by 0.01 e in the median, and by about 0.3 e at most, in perchlorates, where our DFT code's match a calculation with all the electrons."}, "notes": ["Sites are numbered by element in the order of the structure's list, and are given only where an element's atoms differ by 0.05 e or more.", "A Bader charge is not an oxidation state: in a salt it's usually smaller, and in an alloy it also counts how the atoms share the space.", "Our own script averages the atoms' charges, and gives any maximum of the density on a bond between two like atoms of a non-metal or metalloid to those atoms.", "The values leave out spin–orbit coupling.", "The remaining notes are on the crystal's structure and ground state.", "The gap of a halide in r²SCAN+rVV10 is typically 25 to 35% too narrow, by our tests."], "structure": {"cell": {"a": 9.008, "b": 12.341, "c": 9.069, "beta": 111.83}, "sites": [["Cs", "4e", 0, 0.3589, 0.25], ["Hg", "4a", 0, 0, 0], ["Zn", "4e", 0, 0.6918, 0.25], ["Cl", "4e", 0, 0.0809, 0.25], ["Cl", "8f", 0.1112, 0.2041, 0.6125], ["Cl", "8f", 0.1842, 0.4108, 0.9402]], "relaxed_in": "r²SCAN+rVV10", "starting_structure": "a calculated one from the Alexandria database"}, "values": {"mean_charges_e": {"Cs": 0.88, "Hg": 0.97, "Zn": 1.18, "Cl": -0.61}, "charges_of_unlike_sites_e": {"Cl1": -0.45, "Cl2": -0.63, "Cl3": -0.66}, "mean_basin_volumes_Å3": {"Cs": 36.8, "Hg": 20.8, "Zn": 12.6, "Cl": 32.1}}, "ground_state": {"method": "r²SCAN+rVV10", "program": "our DFT code", "energy_above_hull_meV_per_atom": 38, "magnetic_order": "none"}, "run_times": {"this_property": ["Our DFT code, r²SCAN+rVV10 single point with Bader charges (16 atoms, 84 k-points): 8 s on 16 vCPUs (AMD EPYC)."]}}